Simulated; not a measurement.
{"formula": "Cr3Si", "space_group": "Pm-3n", "property": "relaxed structure and ground state", "method": {"name": "r²SCAN+D4", "program": "dft", "in_general": "The crystal is relaxed with density functional theory in a plane-wave PAW code, using r²SCAN+D4, with spin. That is r²SCAN, a meta-GGA functional, with the D4 correction for dispersion forces. DFT starts from a learned potential's guess (PET-MAD or PET-OMat) where that lies near the starting structure, and from the starting structure too where the guess goes far. A few collinear magnetic orders are tried wherever a moment survives, and the relaxation keeps the starting symmetry unless such an order lowers it. All this is at 0 K, for perfectly ordered crystals, without zero-point energy, spin–orbit coupling or a Hubbard U. D4 adds an attraction between pairs of atoms, whose strength goes by their elements, their numbers of neighbours and their estimated charges, and a term for triples. For many elements the pairs' strength can change abruptly with the number of neighbours, which put steps of up to 40 meV per atom in the energies of their measured crystals as we scaled the cells. Such steps turned up with Be, Na, Mg, K, Ca, Cr, Mn, Fe, Co, Ni, Rb, Sr, Tc, Ru, Pd, In, Sn, Cs, Ba, Eu, Re, Os, Tl and Pb, though seldom with some of them. Smaller ones, of up to about 7 meV per atom, also turned up with some of the other elements, most often Mo and W.", "caveats": ["In our tests, without D4, r²SCAN made most magnetic metals' net moments too large, a few by over half. A weak moment can be several times too large, and even a large one may not be real.", "r²SCAN puts the magnetic metals Cr, Fe and Co too low in energy beside many of their compounds, so one that has been made can seem unstable, most of all where that element is among its competing phases. In our tests, the formation energies of CoSb, Co₂P, Zr₂Co, HfCo₂, FeGe, FeSi and Cr₃Si lay about 0.1 to 0.2 eV per atom above measured ones, but those of Pt's alloys with Cr or Fe (CrPt₃, FePt, FePt₃ and Fe₃Pt) lay about as far below."]}, "notes": ["r²SCAN puts the magnetic metals Cr, Fe and Co too low in energy beside many of their compounds, so one that has been made can seem unstable, most of all where that element is among its competing phases. In our tests, the formation energies of CoSb, Co₂P, Zr₂Co, HfCo₂, FeGe, FeSi and Cr₃Si lay about 0.1 to 0.2 eV per atom above measured ones, but those of Pt's alloys with Cr or Fe (CrPt₃, FePt, FePt₃ and Fe₃Pt) lay about as far below.", "In our tests, without D4, r²SCAN made most magnetic metals' net moments too large, a few by over half. A weak moment can be several times too large, and even a large one may not be real.", "The dispersion term of r²SCAN+D4 can change abruptly with an atom's number of neighbours. As we scaled measured crystals' cells, this put steps of up to 41 meV per atom in the energies of some with Cr. We didn't check this crystal or its elements' references for such a step. One could make its cell and energy wrong."], "values": {"volume_Å3_per_atom": 11.3, "density_g_per_cm3": 6.76, "formation_energy_eV_per_atom": -0.194, "band_gap_eV": 0.0, "magnetic_order": "antiferromagnetic", "net_spin_moment_μB_per_formula_unit": 0.0, "largest_atomic_spin_moment_μB": 0.85}, "structure": {"cell": {"a": 4.488}, "sites": [["Cr", "6c", 0.25, 0, 0.5], ["Si", "2a", 0, 0, 0]], "relaxed_in": "r²SCAN+D4", "starting_structure": "a measured one from the Crystallography Open Database", "before_relaxation": {"space_group": "Pm-3n", "cell": {"a": 4.555}, "sites": [["Cr", "6c", 0.25, 0, 0.5], ["Si", "2a", 0, 0, 0]]}}, "measured": ["Measured at an unlisted temperature: a = 4.555 Å (Arkiv foer Kemi, Mineralogi och Geologi, A 11, 1, 1933; COD 1010032). Cells that old were often given in kX units, and so may be 0.2% too short. The relaxed volume is 4.3% smaller."], "notes_on_the_results": {"notes": ["Relaxed Cr₃Si: space group Pm-3n, 8 atoms in the primitive cell, 11.30 Å³ per atom, 6.76 g/cm³", "Neighbours: Cr has 10 Cr (2 at 2.24 and 8 at 2.75 Å) and 4 Si at 2.51 Å. Si has 12 Cr at 2.51 Å [icosahedron]. The shortest Si–Si distance is 3.89 Å.", "Formation energy: −0.194 eV per atom, from antiferromagnetic bcc Cr (space group Im-3m) and Si (space group Fd-3m).", "Magnetism: antiferromagnetic, with no net moment. Spins are opposed in all of the Cr–Cr pairs at 2.24 Å and in half at 2.75 Å. The spins form alternating (111) layers, 1.3 Å apart. The moments within atomic spheres, whose radii are about 0.4 of each atom's shortest bond and so grow with it, are Cr ±0.85 μB. DFT often gives a metal weak moments that the real one lacks, so these may not be real.", "This is the lowest state found from 18 collinear starts. On the structure relaxed from parallel spins, rougher runs with fewer k-points give the states these energies in meV per Cr, by the share of Cr–Cr pairs that are opposed: this order (all at 2.23 Å, half at 2.74 Å and none at 4.47 Å), −2.5; all at 2.23 Å and none at 4.47 Å (0.7 μB on only 1/3 of the Cr), −1.3; all at 2.23 Å and 2/3 at 4.47 Å (0.6 μB on only 1/3 of the Cr), −0.3; no moments, 0. With each relaxed and with the full k-points, this state lies 4.6 meV per Cr below the state without moments.", "This order strains the crystal by up to 0.3%, which is averaged out in the structure above.", "Band gap (r²SCAN+D4): none, so it is a metal. The density of states at the Fermi level, averaged over about 0.1 eV, is 0.58 per eV per atom."]}, "run_times": {"this_calculation": ["r²SCAN+D4 single point, 18 runs: from 3 s (8 atoms, 432 k-points, light settings) to 6.1 min (8 atoms, 1,024 k-points, spin-polarised) on 4 vCPUs, summing to 22 min.", "r²SCAN+D4 single point, 5 runs (16 atoms, spin-polarised, light settings): from 27 s (6×6×6 k-mesh) to 47 s (250 k-points) on 16 vCPUs, summing to 3.1 min.", "r²SCAN+D4 relaxation, 2 runs (8 atoms, 500 k-points, 4 steps): 15 to 42 s each on 4 vCPUs.", "r²SCAN+D4 relaxation, 6 runs: from 12 s (16 atoms, 6×6×6 k-mesh, 4 steps) to 2.1 min (8 atoms, 500 k-points, spin-polarised, 11 steps) on 16 vCPUs, summing to 7.8 min.", "r²SCAN+D4 single point with band energies (8 atoms, 1,024 k-points, bands at 301 k-points, spin-polarised): 67 s on 16 vCPUs (AMD EPYC).", "Together these used 4.7 vCPU-hours."]}}